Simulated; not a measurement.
{"formula": "BaInO3", "space_group": "Pm-3m", "property": "shifts of the vibrations at Γ with pressure", "method": {"name": "harmonic modes at Γ, from force constants by displacements in r²SCAN, in cells with 2% less and more volume, with the shape and atoms relaxed, in the same magnetic order", "program": "The DFT code, with our own scripts for the modes and their slopes", "known_error": "In our only test on a metal, Sb, the slope was nearly twice the measured one, while in 14 insulators without moments, half of 62 measured slopes, all under 10 cm⁻¹ per GPa, were met within 0.4."}, "notes": ["A Grüneisen parameter is −d ln ν/d ln V, and a slope is that times the frequency over the bulk modulus, both at zero pressure and 0 K.", "In our tests, two codes' Grüneisen parameters differed by up to 0.15 for lines above 170 cm⁻¹, and mostly by up to 0.4 for those from 90 to 150, and none under 90 was compared. For a line near 90 cm⁻¹ that pressure softens fast, they were −5.9 and −4.4.", "In our tests on 20 non-magnetic metals in r²SCAN, 1.5 times the k-points along each axis changed the highest line's Grüneisen parameter by 3% or less in 18, and by 10 and 14% in the other two.", "The magnetic order lowers the symmetry, and so splits some lines. Their means are given.", "The k-points can move a metal's low modes far: in our tests a denser mesh raised one by half in one metal, and made a large imaginary one real in another.", "The remaining notes are on the crystal's structure and ground state.", "r²SCAN can give a metal moments that are too large, or that the real one lacks, and can choose the wrong order."], "caution": "Some of these results are doubtful; see the notes after them.", "values": {"highest_mode_slope_cm-1_per_GPa": 10.3, "highest_mode_gruneisen_parameter": 2.02, "least_gruneisen_parameter_of_modes_from_50_cm-1": 0.23, "modes": [{"frequency_cm-1": 103, "symmetry": "T1u", "allowed_in": "infrared", "gruneisen_parameter": 3.7, "slope_cm-1_per_GPa": 3.2, "kinetic_energy_and_motion": "Ba 53%, In 25%, O 22%"}, {"frequency_cm-1": 154, "symmetry": "T2u", "allowed_in": "neither Raman nor infrared", "gruneisen_parameter": 0.8, "slope_cm-1_per_GPa": 1.0, "kinetic_energy_and_motion": "O 100%"}, {"frequency_cm-1": 201, "symmetry": "T1u", "allowed_in": "infrared", "gruneisen_parameter": 0.23, "slope_cm-1_per_GPa": 0.4, "kinetic_energy_and_motion": "O 70%, In 29%"}, {"frequency_cm-1": 595, "symmetry": "T1u", "allowed_in": "infrared", "gruneisen_parameter": 2.02, "slope_cm-1_per_GPa": 10.3, "kinetic_energy_and_motion": "O 92%; stretches In–O"}], "bulk_modulus_GPa": 117}, "structure": {"cell": {"a": 4.23}, "sites": [["Ba", "1a", 0, 0, 0], ["In", "1b", 0.5, 0.5, 0.5], ["O", "3c", 0, 0.5, 0.5]], "relaxed_in": "r²SCAN", "starting_structure": "a calculated one from the Materials Project"}, "ground_state": {"method": "r²SCAN", "program": "dft", "energy_above_hull_meV_per_atom": 140, "magnetic_order": "ferromagnetic"}, "notes_on_the_results": {"notes": ["If it's really a metal, free electrons largely hide the infrared lines.", "Its harmonic spectrum, by frozen waves, has a mode of 28i cm⁻¹ at R, so the crystal may distort at 0 K, and all of this is for the undistorted structure. r²SCAN can invent an imaginary mode in a magnetic metal: in our test it gave a stable ferromagnet (hcp Co) a large one, in two programs.", "The remaining notes are on the crystal's structure and ground state.", "The crystal's relaxation began in space group Amm2 with 10 atoms in the primitive cell, and ended within 0.03 Å of the higher symmetry of space group Pm-3m.", "The crystal's carriers and moments are those of holes in its anions' p bands. A functional without exact exchange spreads such holes too far, and so can a hybrid on the same symmetric structure. A real crystal would probably trap them, on single anions or in bonds between two, and not be a magnetic metal."]}, "run_times": {"this_property": ["r²SCAN relaxation in a fixed cell, 6 runs (10 atoms, 576 k-points, spin-polarised, 1 step): 17 to 42 s each on 16 vCPUs, summing to 2.3 min.", "r²SCAN finite-difference Γ-point phonons with their ground state, 3 runs (10 atoms, 576 k-points, spin-polarised): 5.6 to 11 min each on 16 vCPUs, summing to 27 min.", "Together these used 7.8 vCPU-hours."]}}